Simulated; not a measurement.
{"material": "amorphous SiO₂/largely crystalline HfO₂ with an oxide layer of 50% Sn and 50% Ti, at 10.9×10¹⁴ cations/cm²", "family": "thinner and thicker dipole layers between amorphous silica and largely crystalline hafnia", "design": {"dopant": "Ti", "codopant": "Sn", "share": 50, "cations": 12}, "added_cations_1e14_per_cm2": {"Sn": 5.44, "Ti": 5.44}, "method": "Learned potentials made this structure. NEP89 quenched the two films, and PET-MAD relaxed them, and then, with every mass set to 25 u, melted the middle of the stack at 5000 K, held it at 3200 K for 4.5 ps, cooled it to 1400 K in 9 ps and then to 100 K, and relaxed it. r²SCAN at 500 eV (PAW, Γ point, dipole correction) then relaxed it for up to 12 steps, towards 0.12 eV/Å. Atoms tagged 0 stayed where the potentials put them, and those tagged 2 moved as one body. The undoped stacks' and crystalline oxides' values were calculated beforehand in the DFT code, with the same PAW files. A threshold shift is the vacuum step of a blank, which is the same stack with a layer of HfO₂, less this stack's. The blank's layer has as many cations as this one. What HSE06 adds to the blank is taken from a blank with eight. No cell was tested for whether bonds still join the silica to the hafnia.", "check_against_measurements": "At this dose the method failed its check. With La, Al and Y, mean shifts from the blank were 0.37 V off, where predicting no shift gives 0.29, though the three came out in the measured order. From the stack with no layer, which wasn't the check's zero, they were 0.20 V off. The measured values were interpolated or scaled from other doses, and the other elements and quantities are unchecked at this one. No measured shift was compared for Sn. Measured with Ti alone, in other stacks: about +0.25 V for 1 nm of its oxide (Maeng et al., Applied Physics Letters 96, 082905, 2010).", "limits": "There is no silicon channel, gate metal or fixed charge, and the layer was put at the interface by hand. The potentials have no explicit long-range electrostatics. PET-MAD's energies favour large dipoles more than r²SCAN's do, so it probably exaggerates differences between layers. The slab's free faces can set its gap. The melt's height is fixed by an assumed volume for each oxide, which the added thickness mostly repeats.", "note": "This is one small glass. Its step scatters from glass to glass by 0.6 to 1.2 V, depending on the layer, so only the mean of many is a prediction. A state's shares are as the DFT code divides it among the atoms, and another division would give other shares.", "zero_of_the_shifts": "The blank only adds HfO₂ to HfO₂, which should shift nothing, yet its vacuum step lies 0.41 ± 0.05 V from that of the stack with no layer, for an unknown cause. So the zero of these shifts is unsure by about that much, and those from the blank were mostly more negative than the measured ones. This layer's mean shift is negative from the blank and positive from the stack with no layer, so the calculation doesn't show which way it moves a threshold.", "threshold_shift_of_all_cells_V": {"mean": -0.137, "standard_error": 0.065, "cells": 120, "mean_from_the_stack_with_no_layer": 0.294}, "r2SCAN": {"vacuum_step_hafnia_less_silica_eV": -2.522, "slab_gap_eV": 2.922, "highest_filled_state_shares": {"O": 0.96, "Si": 0.04, "Hf": 0.0, "Sn": 0.0, "Ti": 0.0}, "lowest_empty_state_shares": {"O": 0.47, "Si": 0.02, "Hf": 0.03, "Sn": 0.27, "Ti": 0.21}, "threshold_shift_V": 0.795, "largest_force_left_eV_per_angstrom": 0.09, "dopants": {"Sn": {"effective_coordination_number": 4.66, "oxygen_bond_angstrom": 2.0, "share_of_its_oxygens_on_Si": 0.38, "share_of_its_oxygens_on_Hf": 0.29}, "Ti": {"effective_coordination_number": 4.24, "oxygen_bond_angstrom": 1.854, "share_of_its_oxygens_on_Si": 0.13, "share_of_its_oxygens_on_Hf": 0.57}}, "Si_O_Si_bridges": 41, "oxygens_on_one_Si": 14, "O_O_bonds": 0}, "structure_from_the_learned_potentials": {"cell_angstrom": [10.5, 10.5, 30.0], "elements": "O O O Si O Si Si Si Si O O O Si O O Si O O Si O Si O O Si O Si O Si O Si O O O O O Si O O Si O Si O O O O O O Si O O O O O O O Si O Si Si Si Si O Si O O O O O Si O O O O Hf O Hf Hf O O O O O O O O O Hf Hf O O O Hf O Hf O O O O Hf O Hf O O O Hf O Hf Hf O O O O Hf Hf Hf O Hf Hf O Hf O O O Hf Hf Hf O O O Hf O Hf O O O O O O O O Hf O O O O Sn Ti O O O Ti Ti Sn O O O O O O Ti O O O Ti O Sn Sn O Ti O O O O O Sn O Sn O O O", "tags": "101001111001011111000011000010001111110101010010000100011110101101010100221221221222211121211122222122112111212212211112111122121221112121111222111111111111111111111111111111111111", "positions_angstrom": [[2.634, 5.003, 10.128], [8.64, 5.703, 7.358], [2.741, 9.961, 8.739], [5.654, 4.928, 6.548], [6.681, 10.021, 8.658], [6.156, 1.022, 8.925], [9.549, 4.4, 10.707], [3.287, 7.337, 11.8], [1.47, 4.716, 9.056], [6.353, 4.644, 7.995], [8.553, 8.902, 7.24], [9.177, 3.265, 11.819], [1.719, 0.686, 8.339], [8.185, 0.999, 12.88], [7.666, 9.14, 11.924], [8.041, 2.632, 12.776], [5.066, 1.243, 10.17], [0.079, 10.228, 11.921], [2.967, 1.622, 5.77], [2.766, 3.223, 5.459], [8.082, 9.222, 8.737], [2.188, 3.916, 7.828], [8.044, 7.831, 9.601], [0.089, 10.159, 10.293], [8.873, 7.211, 5.211], [7.969, 4.474, 8.205], [9.904, 9.843, 5.199], [2.728, 4.519, 6.413], [2.681, 7.202, 15.378], [0.227, 0.651, 5.74], [0.451, 7.987, 6.581], [4.494, 1.259, 5.277], [4.239, 2.28, 15.064], [9.139, 10.193, 9.56], [8.244, 4.546, 9.759], [2.326, 8.478, 9.119], [0.975, 0.955, 9.764], [7.899, 9.555, 14.448], [8.563, 2.838, 5.817], [4.161, 1.671, 17.607], [8.208, 5.837, 5.788], [7.136, 2.161, 9.643], [2.876, 1.287, 7.364], [2.957, 5.144, 17.366], [8.455, 3.114, 7.431], [5.592, 3.574, 5.683], [9.852, 5.892, 11.208], [9.53, 8.482, 6.027], [0.432, 0.506, 7.356], [6.58, 5.996, 5.74], [1.726, 0.815, 5.078], [0.795, 8.752, 9.735], [4.114, 5.325, 6.674], [0.811, 6.047, 8.367], [7.326, 1.817, 5.402], [7.234, 10.169, 13.038], [1.718, 0.281, 16.522], [5.144, 2.166, 16.427], [4.703, 9.238, 13.703], [1.43, 6.865, 7.115], [5.921, 2.59, 10.683], [1.761, 5.754, 5.964], [3.827, 4.649, 11.151], [0.301, 3.885, 9.799], [8.563, 4.352, 5.132], [4.333, 6.083, 11.759], [5.712, 1.647, 7.516], [3.136, 7.758, 10.272], [5.797, 2.002, 5.945], [9.775, 7.755, 13.161], [2.737, 7.598, 7.745], [9.898, 2.016, 5.436], [8.212, 3.116, 23.109], [9.686, 10.115, 24.493], [1.087, 1.867, 18.68], [9.688, 3.116, 24.493], [1.849, 8.365, 23.39], [1.774, 10.01, 19.328], [0.482, 4.864, 24.861], [2.962, 6.615, 23.106], [7.196, 10.179, 19.443], [5.683, 6.617, 22.912], [8.541, 1.367, 24.922], [3.29, 4.866, 24.92], [8.21, 6.619, 23.109], [6.84, 1.369, 21.324], [5.173, 3.136, 20.865], [7.973, 1.603, 19.647], [0.481, 8.366, 24.864], [3.768, 9.798, 14.887], [5.682, 10.116, 22.912], [3.112, 1.154, 19.154], [4.261, 5.007, 20.986], [0.316, 6.794, 20.796], [0.435, 3.115, 22.905], [5.73, 1.365, 24.868], [2.964, 3.116, 23.105], [8.541, 8.368, 24.922], [4.436, 3.114, 24.496], [1.973, 4.682, 14.964], [7.099, 1.367, 23.397], [3.288, 1.366, 24.919], [8.142, 8.745, 17.397], [9.082, 6.29, 19.971], [7.101, 4.866, 23.395], [4.385, 8.314, 21.114], [3.016, 8.424, 19.602], [0.485, 10.194, 20.826], [0.433, 10.114, 22.906], [9.751, 8.663, 20.256], [0.433, 6.616, 22.907], [8.542, 4.868, 24.921], [5.494, 6.61, 20.75], [7.097, 8.367, 23.399], [1.851, 4.864, 23.39], [1.673, 1.402, 21.237], [8.027, 8.216, 19.311], [0.902, 6.671, 14.198], [6.849, 4.964, 21.242], [4.433, 10.115, 24.496], [1.616, 8.388, 21.324], [4.388, 1.268, 20.84], [3.271, 3.155, 19.734], [0.597, 2.975, 20.372], [1.85, 1.366, 23.389], [9.686, 6.616, 24.493], [4.129, 6.69, 19.059], [5.73, 4.865, 24.866], [10.033, 5.156, 13.854], [4.434, 6.614, 24.496], [5.685, 3.115, 22.911], [5.602, 10.078, 20.778], [10.478, 3.28, 16.198], [5.669, 8.035, 14.167], [3.288, 8.366, 24.918], [6.751, 6.46, 19.009], [0.481, 1.366, 24.861], [4.356, 9.938, 19.194], [1.358, 4.89, 21.145], [9.141, 3.465, 20.162], [2.771, 5.101, 19.459], [2.961, 10.116, 23.106], [8.21, 10.117, 23.109], [5.729, 8.366, 24.871], [5.146, 5.108, 14.242], [8.548, 7.363, 11.491], [9.168, 4.522, 15.168], [5.654, 3.675, 16.753], [7.671, 5.75, 15.368], [3.013, 8.47, 17.471], [6.371, 6.363, 14.032], [2.371, 9.244, 15.862], [7.915, 10.41, 16.355], [9.677, 1.154, 20.578], [0.945, 4.338, 18.686], [3.281, 3.669, 12.324], [6.92, 8.24, 21.122], [3.815, 8.69, 12.496], [8.247, 4.592, 17.831], [3.642, 6.813, 16.878], [0.874, 8.767, 14.792], [6.533, 2.801, 12.174], [6.586, 3.15, 19.426], [1.137, 4.674, 16.798], [6.351, 1.075, 16.23], [0.172, 1.427, 16.941], [3.617, 3.91, 14.221], [0.075, 5.942, 16.217], [7.997, 4.789, 19.661], [5.378, 6.748, 16.496], [8.199, 3.23, 14.276], [7.23, 6.257, 12.506], [9.692, 0.476, 15.391], [1.991, 6.806, 12.598], [9.937, 9.688, 13.717], [5.67, 10.466, 13.22], [6.605, 5.346, 17.073], [1.594, 6.864, 19.318], [8.84, 1.142, 17.774], [5.037, 3.902, 10.388]]}, "structure_after_r2SCAN": {"cell_angstrom": [10.5, 10.5, 30.0], "elements": "O O O Si O Si Si Si Si O O O Si O O Si O O Si O Si O O Si O Si O Si O Si O O O O O Si O O Si O Si O O O O O O Si O O O O O O O Si O Si Si Si Si O Si O O O O O Si O O O O Hf O Hf Hf O O O O O O O O O Hf Hf O O O Hf O Hf O O O O Hf O Hf O O O Hf O Hf Hf O O O O Hf Hf Hf O Hf Hf O Hf O O O Hf Hf Hf O O O Hf O Hf O O O O O O O O Hf O O O O Sn Ti O O O Ti Ti Sn O O O O O O Ti O O O Ti O Sn Sn O Ti O O O O O Sn O Sn O O O", "tags": "101001111001011111000011000010001111110101010010000100011110101101010100221221221222211121211122222122112111212212211112111122121221112121111222111111111111111111111111111111111111", "positions_angstrom": [[2.658, 5.024, 10.103], [8.64, 5.703, 7.358], [2.748, 9.972, 8.751], [5.654, 4.928, 6.548], [6.681, 10.021, 8.658], [6.16, 1.026, 8.919], [9.587, 4.406, 10.681], [3.324, 7.346, 11.756], [1.483, 4.721, 9.045], [6.353, 4.644, 7.995], [8.553, 8.902, 7.24], [9.212, 3.289, 11.806], [1.719, 0.686, 8.339], [8.235, 1.023, 12.83], [7.792, 9.137, 11.911], [8.075, 2.651, 12.748], [5.082, 1.255, 10.175], [0.139, 10.257, 11.902], [2.967, 1.622, 5.77], [2.766, 3.223, 5.459], [8.082, 9.222, 8.737], [2.188, 3.916, 7.828], [8.043, 7.821, 9.582], [0.104, 10.171, 10.272], [8.873, 7.211, 5.211], [7.969, 4.474, 8.205], [9.904, 9.843, 5.199], [2.728, 4.519, 6.413], [2.76, 7.265, 15.3], [0.227, 0.651, 5.74], [0.451, 7.987, 6.581], [4.494, 1.259, 5.277], [4.357, 2.321, 14.942], [9.142, 10.187, 9.568], [8.269, 4.561, 9.757], [2.332, 8.484, 9.101], [0.982, 0.97, 9.758], [7.955, 9.593, 14.415], [8.563, 2.838, 5.817], [4.254, 1.764, 17.483], [8.208, 5.837, 5.788], [7.16, 2.152, 9.638], [2.876, 1.287, 7.364], [3.057, 5.249, 17.284], [8.455, 3.114, 7.431], [5.592, 3.574, 5.683], [9.927, 5.895, 11.175], [9.53, 8.482, 6.027], [0.432, 0.506, 7.356], [6.58, 5.996, 5.74], [1.726, 0.815, 5.078], [0.802, 8.757, 9.725], [4.114, 5.325, 6.674], [0.811, 6.047, 8.367], [7.326, 1.817, 5.402], [7.307, 10.185, 12.984], [1.82, 0.371, 16.401], [5.25, 2.239, 16.311], [4.779, 9.262, 13.604], [1.43, 6.865, 7.115], [5.948, 2.596, 10.672], [1.761, 5.754, 5.964], [3.865, 4.667, 11.097], [0.333, 3.869, 9.79], [8.563, 4.352, 5.132], [4.369, 6.092, 11.738], [5.712, 1.647, 7.516], [3.161, 7.759, 10.235], [5.797, 2.002, 5.945], [9.82, 7.755, 13.14], [2.737, 7.598, 7.745], [9.898, 2.016, 5.436], [8.343, 3.263, 22.986], [9.817, 10.262, 24.37], [1.199, 1.981, 18.56], [9.819, 3.262, 24.37], [1.98, 8.512, 23.267], [1.887, 10.131, 19.209], [0.613, 5.01, 24.738], [3.093, 6.762, 22.983], [7.316, 10.299, 19.341], [5.814, 6.764, 22.789], [8.672, 1.513, 24.799], [3.42, 5.012, 24.797], [8.341, 6.765, 22.987], [6.962, 1.522, 21.199], [5.304, 3.256, 20.745], [8.099, 1.73, 19.534], [0.612, 8.512, 24.741], [3.894, 9.835, 14.827], [5.812, 10.262, 22.789], [3.224, 1.276, 19.042], [4.398, 5.132, 20.897], [0.44, 6.932, 20.672], [0.566, 3.261, 22.782], [5.861, 1.512, 24.746], [3.095, 3.262, 22.982], [8.672, 8.514, 24.799], [4.566, 3.261, 24.373], [2.066, 4.725, 14.903], [7.23, 1.513, 23.274], [3.419, 1.513, 24.796], [8.302, 8.868, 17.314], [9.209, 6.408, 19.867], [7.231, 5.013, 23.273], [4.52, 8.447, 20.999], [3.137, 8.548, 19.492], [0.606, 10.329, 20.706], [0.564, 10.261, 22.784], [9.894, 8.785, 20.128], [0.564, 6.762, 22.784], [8.673, 5.015, 24.798], [5.621, 6.736, 20.635], [7.228, 8.513, 23.276], [1.982, 5.01, 23.267], [1.803, 1.537, 21.105], [8.163, 8.321, 19.208], [0.949, 6.715, 14.146], [6.993, 5.105, 21.123], [4.564, 10.262, 24.374], [1.748, 8.527, 21.203], [4.513, 1.39, 20.725], [3.428, 3.281, 19.604], [0.706, 3.109, 20.251], [1.981, 1.512, 23.266], [9.817, 6.762, 24.37], [4.248, 6.807, 18.969], [5.861, 5.011, 24.743], [10.118, 5.152, 13.803], [4.564, 6.761, 24.373], [5.816, 3.261, 22.788], [5.724, 10.207, 20.653], [10.559, 3.352, 16.132], [5.76, 8.06, 14.036], [3.419, 8.512, 24.795], [6.869, 6.583, 18.891], [0.612, 1.513, 24.738], [4.469, 10.061, 19.076], [1.487, 5.026, 21.041], [9.259, 3.59, 20.008], [2.902, 5.216, 19.368], [3.092, 10.262, 22.983], [8.341, 10.263, 22.986], [5.86, 8.512, 24.748], [5.204, 5.153, 14.226], [8.616, 7.35, 11.431], [9.231, 4.543, 15.105], [5.755, 3.745, 16.658], [7.757, 5.823, 15.249], [3.103, 8.568, 17.37], [6.444, 6.382, 13.91], [2.461, 9.313, 15.76], [8.024, 10.509, 16.264], [9.793, 1.286, 20.468], [1.066, 4.453, 18.607], [3.317, 3.68, 12.269], [7.059, 8.372, 21.011], [3.83, 8.711, 12.449], [8.349, 4.716, 17.687], [3.74, 6.907, 16.783], [0.947, 8.816, 14.718], [6.562, 2.822, 12.164], [6.711, 3.292, 19.305], [1.234, 4.752, 16.711], [6.45, 1.142, 16.143], [0.282, 1.498, 16.832], [3.693, 3.945, 14.138], [0.162, 6.02, 16.16], [8.112, 4.916, 19.52], [5.486, 6.86, 16.413], [8.243, 3.237, 14.257], [7.292, 6.208, 12.389], [9.792, 0.538, 15.296], [2.028, 6.821, 12.553], [9.983, 9.699, 13.661], [5.74, 10.479, 13.097], [6.69, 5.428, 16.932], [1.717, 6.984, 19.207], [8.951, 1.249, 17.672], [5.086, 3.921, 10.363]]}, "run_times": ["melt and quench of 2 cells with the learned potential PET-MAD, 64 runs (180 atoms): 2,502 to 6,397 s each on 4 vCPUs (AMD EPYC, Intel Xeon).", "r²SCAN relaxation, 127 runs (180 atoms): 124 to 801 s each on 16 vCPUs (AMD EPYC, Intel Xeon).", "HSE06 single point, 4 runs (180 atoms): 538 to 1,555 s each on 16 vCPUs (AMD EPYC, Intel Xeon)."]}